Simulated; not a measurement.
{"material": "amorphous SiO₂/largely crystalline HfO₂ with an oxide layer of 50% Ce and 50% Zr", "family": "dipole layers between amorphous silica and largely crystalline hafnia", "design": {"dopant": "Ce", "codopant": "Zr", "share": 50}, "added_cations_1e14_per_cm2": {"Ce": 3.63, "Zr": 3.63}, "method": "Learned potentials made this structure. NEP89 quenched the two films, and PET-MAD relaxed them, and then, with every mass set to 25 u, melted the middle of the stack at 5000 K, held it at 3200 K for 4.5 ps, cooled it to 1400 K in 9 ps and then to 100 K, and relaxed it. r²SCAN at 500 eV (PAW, Γ point, dipole correction) then relaxed it for up to 12 steps, towards 0.12 eV/Å. Atoms tagged 0 stayed where the potentials put them, and those tagged 2 moved as one body. The undoped stacks' and crystalline oxides' values were calculated beforehand in the DFT code, with the same PAW files. A threshold shift is the vacuum step of a blank, which is the same stack with a layer of HfO₂, less this stack's.", "check_against_measurements": "This method missed its check: for six elements, differences between mean shifts were 0.32 V off, where 0.25 was allowed and predicting no change gives 0.44. That supports a large change's direction, and not its size. The other quantities are unchecked. No measured shift was compared for Ce. No measured shift was compared for Zr.", "limits": "There is no silicon channel, gate metal or fixed charge, and the layer was put at the interface by hand. The potentials have no explicit long-range electrostatics. PET-MAD's energies favour large dipoles more than r²SCAN's do, so it probably exaggerates differences between layers. The slab's free faces can set its gap. The melt's height is fixed by an assumed volume for each oxide, which the added thickness mostly repeats.", "note": "This is one small glass. Its step scatters from glass to glass by 0.6 to 1.2 V, depending on the layer, so only the mean of many is a prediction. A state's shares are as the DFT code divides it among the atoms, and another division would give other shares.", "zero_of_the_shifts": "The blank only adds HfO₂ to HfO₂, which should shift nothing, yet its vacuum step lies 0.26 ± 0.05 V from that of the stack with no layer, for an unknown cause. So the zero of these shifts is unsure by about that much, and those from the blank were mostly more negative than the measured ones.", "threshold_shift_of_all_cells_V": {"mean": -0.404, "standard_error": 0.06, "cells": 124, "mean_from_the_stack_with_no_layer": -0.144}, "r2SCAN": {"vacuum_step_hafnia_less_silica_eV": -1.294, "slab_gap_eV": 1.698, "highest_filled_state_shares": {"O": 0.9, "Si": 0.01, "Hf": 0.01, "Zr": 0.02, "Ce": 0.06}, "lowest_empty_state_shares": {"O": 0.03, "Si": 0.0, "Hf": 0.0, "Zr": 0.0, "Ce": 0.97}, "threshold_shift_V": -0.602, "largest_force_left_eV_per_angstrom": 0.094, "dopants": {"Ce": {"effective_coordination_number": 4.45, "oxygen_bond_angstrom": 2.199, "share_of_its_oxygens_on_Si": 0.35, "share_of_its_oxygens_on_Hf": 0.29}, "Zr": {"effective_coordination_number": 5.26, "oxygen_bond_angstrom": 2.084, "share_of_its_oxygens_on_Si": 0.25, "share_of_its_oxygens_on_Hf": 0.45}}, "Si_O_Si_bridges": 44, "oxygens_on_one_Si": 8, "O_O_bonds": 0}, "structure_from_the_learned_potentials": {"cell_angstrom": [10.5, 10.5, 30.0], "elements": "O O O O Si Si O Si Si Si Si O O Si O O O O Si O O O Si O O O Si Si O Si Si Si Si O O O O Si O O O Si O Si O O O O Si O O O O O O Si Si O Si O O O O O Si O O O O Si O O Hf O O O O O O O O O O O O O O Hf O Hf O Hf O O Hf O O O O O Hf Hf O Hf O O O O O Hf O Hf Hf Hf O Hf O Hf O Hf O O O O O O Hf Hf Hf O Hf O O O Hf Hf Hf O O O O Hf Hf O Zr Zr Ce O O O O Ce O O Ce O O O O O O Zr Ce O O Zr O O", "tags": "111001101011111101001001001001000101011101111011100000110100111010100101112111121122211222112212121121212222222112221212121211122212112121121112111111111111111111111111", "positions_angstrom": [[2.033, 3.197, 10.782], [6.141, 9.87, 12.874], [6.619, 2.674, 17.288], [1.158, 9.436, 7.545], [10.282, 9.322, 8.351], [6.818, 5.267, 12.475], [3.025, 2.038, 12.998], [3.871, 9.848, 6.859], [2.152, 1.807, 11.648], [7.702, 5.45, 6.811], [3.935, 0.178, 9.744], [1.928, 7.913, 12.026], [4.262, 7.042, 11.09], [0.646, 6.917, 12.046], [7.736, 9.225, 10.814], [8.289, 5.496, 13.085], [6.388, 6.367, 6.612], [0.617, 1.47, 11.987], [8.786, 3.986, 9.204], [4.925, 8.612, 6.689], [10.335, 4.307, 9.432], [4.45, 1.598, 9.181], [5.206, 7.167, 7.372], [6.948, 1.215, 11.203], [5.641, 7.363, 8.937], [8.546, 9.056, 5.771], [5.368, 9.092, 14.075], [4.771, 2.083, 7.668], [7.656, 3.997, 6.076], [1.273, 4.479, 10.119], [1.164, 9.407, 5.933], [3.706, 4.853, 8.268], [9.131, 0.048, 6.174], [4.798, 4.95, 9.485], [3.899, 6.18, 7.332], [8.23, 3.429, 10.592], [9.299, 10.493, 7.804], [9.462, 5.823, 14.186], [6.635, 3.574, 12.501], [6.455, 8.2, 14.827], [9.624, 7.906, 7.891], [9.322, 9.12, 11.177], [8.986, 9.497, 16.476], [7.662, 2.518, 11.787], [5.173, 9.925, 10.456], [0.422, 7.996, 5.525], [2.75, 0.562, 10.773], [6.709, 5.918, 10.984], [5.372, 6.334, 10.159], [3.931, 3.467, 7.436], [6.352, 2.299, 7.535], [4.395, 0.877, 6.624], [0.125, 0.099, 5.468], [2.744, 9.601, 5.675], [0.282, 6.443, 13.533], [10.027, 0.972, 13.052], [9.46, 7.758, 6.255], [0.849, 4.13, 18.564], [7.792, 2.586, 6.882], [8.871, 6.288, 6.035], [5.538, 5.718, 13.282], [8.766, 2.074, 12.933], [1.025, 5.608, 11.209], [8.246, 1.367, 5.892], [6.502, 10.156, 11.346], [8.867, 2.793, 8.093], [9.513, 10.043, 12.495], [2.251, 5.004, 8.966], [7.91, 5.144, 8.416], [3.39, 7.272, 12.44], [3.472, 9.816, 8.447], [10.302, 9.547, 9.942], [1.751, 2.286, 18.977], [3.37, 5.876, 20.758], [1.392, 9.43, 24.53], [5.92, 7.322, 19.599], [4.197, 1.772, 16.493], [5.564, 2.399, 20.709], [2.97, 2.392, 20.898], [6.635, 5.932, 24.532], [2.965, 9.467, 20.855], [3.49, 3.344, 18.706], [1.707, 7.68, 22.713], [9.45, 9.435, 24.48], [9.446, 5.94, 24.487], [0.333, 9.465, 20.571], [0.327, 2.422, 20.47], [5.487, 0.683, 24.101], [4.237, 4.19, 22.519], [8.079, 5.936, 23.01], [5.454, 9.512, 20.643], [4.19, 7.778, 20.407], [4.237, 0.683, 22.514], [6.963, 4.185, 22.716], [7.25, 5.923, 18.995], [6.962, 0.684, 22.716], [0.326, 0.624, 18.667], [4.193, 5.942, 24.478], [8.398, 5.98, 20.826], [5.584, 3.807, 15.087], [5.491, 4.184, 24.104], [4.35, 0.71, 20.384], [6.961, 7.684, 22.719], [4.261, 4.007, 20.434], [1.71, 0.683, 22.712], [9.489, 0.684, 22.526], [9.449, 2.434, 24.481], [6.636, 9.434, 24.532], [1.708, 4.186, 22.707], [2.825, 9.432, 22.996], [4.194, 9.435, 24.469], [9.632, 0.683, 20.405], [1.696, 9.474, 19.011], [0.244, 0.682, 24.107], [9.488, 4.186, 22.527], [5.487, 7.683, 24.105], [6.874, 6.047, 17.076], [0.245, 4.183, 24.108], [3.449, 5.682, 17.583], [0.242, 7.681, 24.111], [0.447, 7.894, 18.59], [1.391, 5.929, 24.53], [8.322, 9.39, 20.869], [1.392, 2.436, 24.524], [5.74, 0.756, 18.82], [2.972, 0.604, 18.897], [7.045, 2.47, 19.299], [2.828, 5.934, 22.999], [8.077, 9.434, 23.008], [4.194, 2.435, 24.468], [9.843, 4.236, 20.348], [6.636, 2.434, 24.528], [5.84, 4.459, 19.26], [8.3, 7.775, 18.742], [8.079, 2.434, 23.007], [9.726, 7.717, 20.29], [2.826, 2.435, 22.994], [7.257, 1.133, 15.284], [8.352, 2.432, 20.905], [9.49, 7.681, 22.526], [8.436, 4.141, 18.935], [1.633, 6.207, 18.442], [6.928, 9.403, 19.297], [4.236, 7.682, 22.516], [0.756, 3.974, 16.259], [10.177, 0.476, 16.621], [4.011, 4.122, 13.598], [9.828, 4.345, 14.791], [1.502, 2.123, 16.901], [8.182, 0.68, 18.982], [2.973, 7.886, 18.817], [4.686, 4.239, 17.02], [0.163, 0.902, 14.537], [0.875, 5.867, 16.688], [2.68, 0.934, 15.396], [6.372, 9.261, 17.356], [0.417, 5.989, 20.266], [1.572, 10.032, 16.637], [9.791, 7.609, 11.478], [2.65, 3.846, 15.298], [9.483, 2.492, 16.57], [7.684, 7.882, 16.352], [7.819, 3.082, 15.383], [4.1, 8.313, 13.435], [8.923, 6.779, 15.311], [5.877, 0.651, 16.658], [4.71, 10.178, 15.119], [2.986, 5.853, 13.109]]}, "structure_after_r2SCAN": {"cell_angstrom": [10.5, 10.5, 30.0], "elements": "O O O O Si Si O Si Si Si Si O O Si O O O O Si O O O Si O O O Si Si O Si Si Si Si O O O O Si O O O Si O Si O O O O Si O O O O O O Si Si O Si O O O O O Si O O O O Si O O Hf O O O O O O O O O O O O O O Hf O Hf O Hf O O Hf O O O O O Hf Hf O Hf O O O O O Hf O Hf Hf Hf O Hf O Hf O Hf O O O O O O Hf Hf Hf O Hf O O O Hf Hf Hf O O O O Hf Hf O Zr Zr Ce O O O O Ce O O Ce O O O O O O Zr Ce O O Zr O O", "tags": "111001101011111101001001001001000101011101111011100000110100111010100101112111121122211222112212121121212222222112221212121211122212112121121112111111111111111111111111", "positions_angstrom": [[2.017, 3.24, 10.831], [6.117, 9.886, 12.925], [6.346, 2.617, 17.378], [1.158, 9.436, 7.545], [10.282, 9.322, 8.351], [6.713, 5.289, 12.516], [2.979, 2.037, 13.006], [3.871, 9.848, 6.859], [2.114, 1.823, 11.651], [7.702, 5.45, 6.811], [3.907, 0.19, 9.746], [1.824, 7.938, 12.066], [4.141, 7.004, 11.074], [0.556, 6.918, 12.075], [7.687, 9.28, 10.83], [8.148, 5.608, 13.147], [6.388, 6.367, 6.612], [0.586, 1.496, 12.024], [8.786, 3.986, 9.204], [4.925, 8.612, 6.689], [10.333, 4.285, 9.452], [4.45, 1.598, 9.181], [5.206, 7.167, 7.372], [6.853, 1.257, 11.24], [5.641, 7.363, 8.937], [8.546, 9.056, 5.771], [5.27, 9.122, 14.088], [4.771, 2.083, 7.668], [7.656, 3.997, 6.076], [1.266, 4.508, 10.126], [1.164, 9.407, 5.933], [3.706, 4.853, 8.268], [9.131, 0.048, 6.174], [4.794, 4.952, 9.483], [3.899, 6.18, 7.332], [8.184, 3.441, 10.582], [9.299, 10.493, 7.804], [9.322, 5.883, 14.25], [6.611, 3.601, 12.542], [6.283, 8.186, 14.889], [9.624, 7.906, 7.891], [9.273, 9.133, 11.182], [8.746, 9.509, 16.576], [7.613, 2.551, 11.792], [5.109, 9.934, 10.515], [0.422, 7.996, 5.525], [2.696, 0.598, 10.744], [6.621, 5.955, 11.034], [5.312, 6.352, 10.165], [3.931, 3.467, 7.436], [6.352, 2.299, 7.535], [4.395, 0.877, 6.624], [0.125, 0.099, 5.468], [2.744, 9.601, 5.675], [0.168, 6.39, 13.543], [9.961, 1.0, 13.054], [9.46, 7.758, 6.255], [0.554, 4.056, 18.665], [7.792, 2.586, 6.882], [8.871, 6.288, 6.035], [5.406, 5.68, 13.311], [8.717, 2.09, 12.917], [0.995, 5.652, 11.195], [8.246, 1.367, 5.892], [6.447, 10.188, 11.388], [8.867, 2.793, 8.093], [9.49, 10.058, 12.498], [2.251, 5.004, 8.966], [7.91, 5.144, 8.416], [3.295, 7.294, 12.436], [3.472, 9.816, 8.447], [10.266, 9.535, 9.948], [1.429, 2.202, 19.066], [3.041, 5.79, 20.834], [1.056, 9.342, 24.622], [5.59, 7.247, 19.623], [3.959, 1.69, 16.602], [5.235, 2.322, 20.81], [2.637, 2.315, 20.984], [6.299, 5.843, 24.624], [2.634, 9.369, 20.95], [3.183, 3.241, 18.8], [1.371, 7.591, 22.805], [9.114, 9.346, 24.572], [9.11, 5.85, 24.579], [-0.002, 9.396, 20.7], [-0.008, 2.328, 20.551], [5.151, 0.594, 24.193], [3.901, 4.101, 22.612], [7.743, 5.847, 23.102], [5.121, 9.423, 20.722], [3.881, 7.686, 20.492], [3.901, 0.594, 22.607], [6.626, 4.096, 22.809], [6.946, 5.845, 19.048], [6.626, 0.595, 22.808], [0.015, 0.524, 18.73], [3.857, 5.854, 24.57], [8.054, 5.902, 20.901], [5.338, 3.756, 15.153], [5.155, 4.095, 24.196], [4.029, 0.631, 20.47], [6.625, 7.595, 22.811], [3.939, 3.926, 20.523], [1.374, 0.594, 22.804], [9.153, 0.595, 22.618], [9.113, 2.345, 24.573], [6.3, 9.345, 24.624], [1.371, 4.097, 22.799], [2.489, 9.343, 23.088], [3.858, 9.346, 24.562], [9.302, 0.605, 20.492], [1.378, 9.387, 19.178], [-0.092, 0.593, 24.199], [9.152, 4.097, 22.619], [5.15, 7.594, 24.197], [6.735, 5.953, 17.098], [-0.091, 4.094, 24.2], [3.139, 5.58, 17.705], [-0.094, 7.592, 24.203], [0.136, 7.815, 18.723], [1.055, 5.84, 24.623], [7.981, 9.302, 20.951], [1.056, 2.347, 24.616], [5.415, 0.682, 18.903], [2.64, 0.513, 19.005], [6.714, 2.398, 19.411], [2.491, 5.845, 23.091], [7.741, 9.345, 23.101], [3.858, 2.346, 24.561], [9.514, 4.148, 20.448], [6.3, 2.345, 24.62], [5.515, 4.396, 19.336], [7.994, 7.708, 18.819], [7.743, 2.345, 23.099], [9.39, 7.635, 20.395], [2.49, 2.346, 23.086], [7.055, 1.17, 15.341], [8.022, 2.356, 20.999], [9.153, 7.592, 22.618], [8.118, 4.05, 19.03], [1.324, 6.131, 18.572], [6.603, 9.324, 19.382], [3.9, 7.593, 22.609], [0.528, 3.931, 16.329], [9.97, 0.463, 16.648], [3.833, 4.14, 13.638], [9.585, 4.398, 14.897], [1.256, 2.066, 16.98], [7.847, 0.616, 19.084], [2.659, 7.811, 18.916], [4.336, 4.106, 17.105], [0.032, 0.938, 14.566], [0.592, 5.81, 16.803], [2.474, 0.885, 15.435], [6.14, 9.228, 17.405], [0.081, 5.902, 20.381], [1.34, 10.018, 16.594], [9.704, 7.617, 11.507], [2.426, 3.794, 15.368], [9.26, 2.48, 16.612], [7.496, 7.85, 16.43], [7.556, 3.138, 15.506], [4.03, 8.366, 13.374], [8.83, 6.91, 15.34], [5.686, 0.615, 16.715], [4.57, 10.203, 15.114], [2.874, 5.918, 13.184]]}, "run_times": ["melt and quench of 2 cells with the learned potential PET-MAD, 64 runs (168 atoms): 3,961 to 6,236 s each on 4 vCPUs (AMD EPYC, Intel Xeon).", "r²SCAN relaxation, 126 runs (168 atoms): 419 to 7,261 s each on 16 vCPUs (AMD EPYC, Intel Xeon).", "HSE06 single point, 4 runs (168 atoms): 572 to 2,660 s each on 16 vCPUs (AMD EPYC, Intel Xeon).", "r²SCAN relaxation, with no result as it passed its time limit: 21,604 s on 16 vCPUs (AMD EPYC)."]}